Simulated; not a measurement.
{"material": "amorphous In₆₄Ga₂₃Hf₁₃ oxide", "nominal_atomic_percent": {"Ga": 8.97, "Hf": 5.07, "In": 24.95, "O": 61.01}, "how_its_cells_were_made": "The learned potential PET-MAD-S 1.6 cooled 6 melts of about 100 atoms (starting temperature 3300 to 3800 K) at 73 to 240 K/ps, with its pressure corrected to DFT's, to 45% of their starting temperature, and then to 300 K in a few ps. VASP, in r²SCAN+rVV10 without spin, then relaxed each glass's atoms and volume at 0 K. Springs kept the hot anions from pairing. So fast a quench leaves more disorder than a real glass has, and the composition may really crystallise or unmix.", "cell": "Number 3 of 6. One cell's values scatter about the glass's.", "atoms_in_the_cell": {"Ga": 9, "Hf": 5, "In": 25, "O": 61}, "structure": {"method": "A learned potential's quench, last relaxed in r²SCAN+rVV10 by our DFT code.", "cubic_cell_side_angstrom": 10.769, "positions_angstrom": {"Ga": [[2.4, 10.17, 2.3], [1.18, 5.98, 6.59], [9.7, 1.65, 10.28], [1.09, 8.97, 6.97], [0.52, 1.25, 7.37], [6.65, 4.54, 1.49], [2.78, 8.42, 5.01], [8.74, 2.71, 7.49], [0.25, 1.78, 3.97]], "Hf": [[6.46, 1.35, 5.8], [6.23, 8.06, 5.93], [6.57, 4.69, 6.25], [4.03, 6.35, 7.62], [3.04, 1.09, 5.32]], "In": [[3.64, 2.89, 8.25], [2.09, 4.38, 3.96], [3.7, 5.23, 0.33], [7.63, 9.68, 0.06], [6.63, 3.36, 9.42], [1.79, 2.83, 1.1], [0.48, 7.14, 3.78], [8.76, 10.05, 7.91], [4.84, 3.11, 3.42], [9.15, 10.09, 4.91], [10.25, 9.75, 1.82], [9.33, 4.41, 4.46], [8.15, 7.01, 2.97], [10.66, 7.62, 9.8], [9.54, 4.88, 0.78], [1.83, 10.63, 9.82], [5.1, 10.31, 8.07], [4.25, 8.33, 0.1], [9.05, 6.74, 6.87], [7.89, 1.64, 2.45], [0.74, 4.37, 9.07], [4.64, 6.74, 3.44], [5.68, 10.0, 3.3], [4.79, 0.92, 0.58], [7.29, 6.6, 9.68]], "O": [[8.92, 8.01, 8.69], [4.88, 0.98, 4.26], [7.04, 10.39, 8.98], [1.73, 8.83, 3.53], [7.42, 0.32, 4.07], [8.21, 3.54, 1.65], [8.3, 2.13, 9.27], [5.05, 1.99, 9.58], [2.65, 1.05, 0.68], [9.3, 8.49, 0.51], [6.8, 2.86, 7.31], [7.75, 6.11, 1.17], [6.1, 10.12, 6.21], [10.56, 10.32, 6.71], [6.98, 6.5, 7.43], [0.12, 7.66, 5.91], [8.22, 8.68, 6.17], [2.4, 4.85, 7.53], [1.1, 1.79, 5.63], [10.73, 3.11, 0.02], [6.55, 10.74, 1.45], [2.5, 7.35, 6.6], [1.31, 9.56, 0.88], [2.57, 6.41, 4.06], [2.59, 3.77, 10.04], [5.05, 4.55, 7.81], [5.74, 5.05, 2.99], [4.14, 9.81, 1.81], [10.57, 2.87, 7.86], [8.43, 1.01, 6.56], [2.18, 1.28, 8.21], [1.28, 8.82, 8.79], [5.84, 2.48, 1.73], [4.94, 8.2, 7.51], [0.48, 5.1, 5.13], [4.54, 1.35, 6.86], [9.97, 5.74, 2.82], [2.28, 0.83, 3.46], [7.95, 6.05, 4.91], [4.5, 8.6, 4.6], [3.97, 10.09, 9.79], [3.69, 6.7, 9.54], [0.75, 3.18, 2.88], [6.43, 3.2, 4.84], [8.65, 4.37, 6.55], [3.87, 6.92, 1.53], [9.23, 2.44, 4.1], [9.57, 8.48, 3.42], [0.43, 5.84, 10.71], [9.12, 0.62, 0.96], [5.14, 6.18, 5.65], [3.24, 4.03, 2.09], [5.73, 4.82, 10.66], [3.4, 3.15, 4.94], [2.46, 9.97, 6.08], [8.33, 4.84, 9.6], [10.38, 0.16, 3.49], [6.56, 8.09, 3.66], [6.28, 8.11, 10.56], [10.51, 0.38, 9.21], [10.74, 6.05, 8.01]]}}, "density": {"method": "The volume that VASP's r²SCAN+rVV10 gave after the learned potential's quench.", "known_error": "It was 4% from the measured density (root mean square) in 45 oxide glasses and dense films.", "g_per_cm3": 7.14}, "thermal_conductivity": {"method": "Calculated by the harmonic theory of Allen and Feldman, in r²SCAN+rVV10 without spin, by our plane-wave PAW DFT code. That relaxed the cell's atoms again at its volume, to 0.003 eV/Å, and found its force constants by perturbation theory, at 500 eV and Γ. They were interpolated to 4×4×4 wavevectors, with the long-ranged forces of the Born charges. A mode's diffusivity sums its couplings to the others by the heat flux, and we gave that sum's delta function a Gaussian's standard deviation of 1 meV, which is four spacings of the lower half of the modes. The modes have Bose–Einstein statistics, and the structure is frozen at every temperature. Anharmonicity, the long free paths of sound waves, any electrons' heat and a film's interfaces are left out.", "known_error": "It usually reads low, and it failed its check on films. For about 55 bulk oxide glasses at room temperature, it gave a median 0.8 of the measured value, and 0.65 to 1.1 for eight in ten. About a quarter of those were measured as diffusivities, which we multiplied by our own heat capacities. For 19 oxide and nitride films the median was 0.8 too, but that range was 0.5 to 1.6, and it predicted the changes between one laboratory's films no better than assuming none. In–Zn and In–Ga–Zn oxides read 0.45 to 0.75, and no oxide of Hf or Zr could be checked. Other temperatures are nearly unchecked, and the cold values can be much lower still, as Si₃N₄'s was at 100 K.", "at_300_k_w_per_m_k": 0.813, "along_x_y_and_z_at_300_k_w_per_m_k": [0.799, 0.839, 0.801], "by_temperature_w_per_m_k": {"100 K": 0.439, "150 K": 0.587, "200 K": 0.691, "250 K": 0.763, "300 K": 0.813, "400 K": 0.873, "500 K": 0.906, "600 K": 0.925}}, "dielectric_response": {"method": "Perturbation theory in r²SCAN+rVV10 by our DFT code, on a shifted 2×2×2 mesh, with the ions' part from the harmonic modes at Γ. One soft mode can dominate that part in a cell.", "known_error": "These weren't themselves checked against measurements. In 356 oxide cells both constants were a median 2% above those of a method in VASP, whose static constant erred by about 25% against measured oxides. That one was 1.6 to 1.8 times too high for five of nine films with much La or Zr, and only 0.4 to 0.6 of the four highest measured constants, those of Nb₂O₅, SrTa₂O₆, LaLuO₃ and a bismuth borate.", "electronic_dielectric_constant": 4.38, "static_dielectric_constant": 17.2, "mean_born_charges_e": {"Ga": 3.01, "Hf": 4.92, "In": 3.3, "O": -2.2}}, "notes_on_the_results": {"remarks": ["1 of the 6 melts showed Bragg peaks at first, and ended amorphous only when cooled again, faster."]}, "run_times": ["r²SCAN+rVV10 relaxation, perturbation theory with a field and Allen–Feldman sums in our DFT code (100 atoms): 953 s on 16 vCPUs (AMD EPYC)."]}